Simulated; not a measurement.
{"series": "on α-cristobalite SiO₂(101) with 4.9 single silanols per nm²: first AlMe₂(OiPr) monomer binds at O–H and loses Me as CH₄; and in this step O₃ enters a C–H bond of the grafted group's L", "what_changes": "which ligand L reacts", "about": "These values are gathered from the members' own records, and the series may have further members that aren't given here. A pair of members is compared in the methods that have both. The methods disagree on it if two put it in opposite orders, each by more than any stated margin, and it's otherwise too close to tell if one is within that margin. Signs are counted likewise. A percentage is null where the mean size is within the margin. Agreement between methods doesn't show that they're right.", "quantities": [{"quantity": "the adsorption energy, in eV", "methods_and_checks": ["Plane-wave PAW DFT on slabs in the DFT code, with no zero-point terms. A learned potential proposed the structures, r²SCAN+rVV10 converged them, and any other method is a single point on those. This sort of step hasn't been checked against measurements. Where 17 of our saddles' energies from the gas were set against experiments, mostly for small molecules on silicon and metals, r²SCAN+rVV10 was off by 0.38 eV on average (70% of their mean size), and too low in 16. On the same structures the error was 0.30 eV (55%) in rev-vdW-DF2, 0.28 eV (51%) in RPBE. RPBE has no dispersion term, so can put a state that dispersion binds, as it does a large adsorbed molecule, far too high. The methods' agreement is therefore also counted without it."], "members": [{"member": "Me", "note": "Its own record lists a doubt.", "r²SCAN+rVV10": -0.43, "HSE06-D3(BJ)": -0.28, "rev-vdW-DF2": -0.36, "RPBE": 0.08}, {"member": "OiPr", "note": "Its own record lists a doubt.", "r²SCAN+rVV10": -0.43, "HSE06-D3(BJ)": -0.28, "rev-vdW-DF2": -0.36, "RPBE": 0.08}], "agreement": {"margin": 0.03, "all methods but RPBE": {"on_each_member's_sign": {"agree": 2, "disagree": 0}, "on_each_pair's_order": {"agree": 0, "disagree": 0, "too_close_to_tell": 1}}, "all methods": {"on_each_member's_sign": {"agree": 0, "disagree": 2}, "on_each_pair's_order": {"agree": 0, "disagree": 0, "too_close_to_tell": 1}}, "HSE06-D3(BJ) against r²SCAN+rVV10": {"on_each_member's_sign": {"agree": 2, "disagree": 0}, "on_each_pair's_order": {"agree": 0, "disagree": 0, "too_close_to_tell": 1}, "mean_difference": 0.15, "mean_absolute_difference_as_percent_of_the_mean_size": 34.9, "mean_absolute_difference_in_changes_between_members_as_percent_of_their_mean_size": null}, "rev-vdW-DF2 against r²SCAN+rVV10": {"on_each_member's_sign": {"agree": 2, "disagree": 0}, "on_each_pair's_order": {"agree": 0, "disagree": 0, "too_close_to_tell": 1}, "mean_difference": 0.07, "mean_absolute_difference_as_percent_of_the_mean_size": 16.3, "mean_absolute_difference_in_changes_between_members_as_percent_of_their_mean_size": null}, "RPBE against r²SCAN+rVV10": {"on_each_member's_sign": {"agree": 0, "disagree": 2}, "on_each_pair's_order": {"agree": 0, "disagree": 0, "too_close_to_tell": 1}, "mean_difference": 0.51, "mean_absolute_difference_as_percent_of_the_mean_size": 118.6, "mean_absolute_difference_in_changes_between_members_as_percent_of_their_mean_size": null}}}, {"quantity": "the reaction energy, in eV", "methods_and_checks": ["Plane-wave PAW DFT on slabs in the DFT code, with no zero-point terms. A learned potential proposed the structures, r²SCAN+rVV10 converged them, and any other method is a single point on those. This sort of step hasn't been checked against measurements. Where 17 of our saddles' energies from the gas were set against experiments, mostly for small molecules on silicon and metals, r²SCAN+rVV10 was off by 0.38 eV on average (70% of their mean size), and too low in 16. On the same structures the error was 0.30 eV (55%) in rev-vdW-DF2, 0.28 eV (51%) in RPBE. RPBE has no dispersion term, so can put a state that dispersion binds, as it does a large adsorbed molecule, far too high. The methods' agreement is therefore also counted without it."], "members": [{"member": "Me", "note": "Its own record lists a doubt.", "r²SCAN+rVV10": -2.35, "HSE06-D3(BJ)": -2.31, "rev-vdW-DF2": -2.11, "RPBE": -1.37}, {"member": "OiPr", "note": "Its own record lists a doubt.", "r²SCAN+rVV10": -2.59, "HSE06-D3(BJ)": -2.48, "rev-vdW-DF2": -2.22, "RPBE": -1.5}], "agreement": {"margin": 0.03, "all methods but RPBE": {"on_each_member's_sign": {"agree": 2, "disagree": 0}, "on_each_pair's_order": {"agree": 1, "disagree": 0}}, "all methods": {"on_each_member's_sign": {"agree": 2, "disagree": 0}, "on_each_pair's_order": {"agree": 1, "disagree": 0}}, "HSE06-D3(BJ) against r²SCAN+rVV10": {"on_each_member's_sign": {"agree": 2, "disagree": 0}, "on_each_pair's_order": {"agree": 1, "disagree": 0}, "mean_difference": 0.075, "mean_absolute_difference_as_percent_of_the_mean_size": 3.0, "mean_absolute_difference_in_changes_between_members_as_percent_of_their_mean_size": 29.2}, "rev-vdW-DF2 against r²SCAN+rVV10": {"on_each_member's_sign": {"agree": 2, "disagree": 0}, "on_each_pair's_order": {"agree": 1, "disagree": 0}, "mean_difference": 0.305, "mean_absolute_difference_as_percent_of_the_mean_size": 12.3, "mean_absolute_difference_in_changes_between_members_as_percent_of_their_mean_size": 54.2}, "RPBE against r²SCAN+rVV10": {"on_each_member's_sign": {"agree": 2, "disagree": 0}, "on_each_pair's_order": {"agree": 1, "disagree": 0}, "mean_difference": 1.03, "mean_absolute_difference_as_percent_of_the_mean_size": 41.9, "mean_absolute_difference_in_changes_between_members_as_percent_of_their_mean_size": 45.8}}}]}